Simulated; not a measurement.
{"formula": "CaMg2Bi2", "space_group": "P-3m1", "property": "an insulator's gap by self-consistent GW, the same whatever the starting functional", "method": {"name": "QSGW, starting from the crystal as relaxed in r²SCAN+rVV10", "program": "VASP 6.6.1; our DFT code", "as_run": ["QSGW, by VASP on top of our DFT code's G₀W₀, on the structure that r²SCAN+rVV10 relaxed in our DFT code, without spin–orbit coupling or phonons. Starting from HSE06, the levels and orbitals are iterated in both G and the screening."], "by_quantity": ["band gap, least direct gap: QSGW"], "in_general": "Quasiparticle self-consistent GW iterates the levels and orbitals until they reproduce themselves, so it doesn't depend on the starting functional. Its screening lacks the attraction between electrons and holes and is too weak, so its gaps were 0.55 eV wider than measured ones on average over 154 crystals (Großmann and colleagues, 2025). Spin–orbit coupling and phonons, which both narrow gaps, are left out. Our DFT code calculates the first step and VASP the further cycles. Our own scripts extrapolate the first step in plane waves and k-points, add the cycles' change, corrected for their coarse mesh, and interpolate onto denser bands."}, "notes": ["QSGW, by VASP on top of our DFT code's G₀W₀, on the structure that r²SCAN+rVV10 relaxed in our DFT code, without spin–orbit coupling or phonons. Starting from HSE06, the levels and orbitals are iterated in both G and the screening."], "values": {"band_gap_by_QSGW_in_eV": 1.58, "least_direct_gap_by_QSGW_in_eV": 1.58}, "structure": {"cell": {"a": 4.735, "c": 7.652}, "sites": [["Ca", "1a", 0, 0, 0], ["Mg", "2d", "1/3", "2/3", 0.3715], ["Bi", "2d", "1/3", "2/3", 0.7591]], "relaxed_in": "r²SCAN+rVV10", "starting_structure": "a measured one from the Crystallography Open Database"}, "notes_on_the_results": {"notes": ["Band gap by QSGW: 1.58 eV, direct, at Γ. In r²SCAN+rVV10 the conduction-band bottom lies elsewhere, at M.", "Between the two edge states HSE06 gives a gap of 1.12 eV, one step of GW from it gives 1.47 and QSGW gives 1.58.", "Spin–orbit coupling narrows r²SCAN's gap by 0.58 eV, which isn't included."], "on_the_method": {"caveats": ["The numerical error is about ±0.09 eV, its largest part from the first step's extrapolations."], "uncertainty_of_the_calculation": {"band gap": "0.09 eV"}}}, "run_times": {"this_calculation": ["Our DFT code, G₀W₀@HSE06 quasiparticle energies with their ground state, 2 runs (5 atoms, 367 bands, 100 eV screening cutoff): 15 s (4×4×4 k-mesh) and 29 s (100 k-points) on 16 vCPUs.", "Our DFT code, G₀W₀@r²SCAN quasiparticle energies with their ground state, 4 runs (5 atoms, 4 k-points): from 6 s (367 bands, 100 eV screening cutoff) to 27 s (1,452 bands, 260 eV screening cutoff) on 4 vCPUs (Intel Xeon), summing to 53 s.", "Our DFT code, r²SCAN+rVV10 single point with band energies (5 atoms, 75 k-points, bands at 15 k-points): 6 s on 4 vCPUs (Intel Xeon).", "Our DFT code, r²SCAN single point, 2 runs (5 atoms): 6 s (75 k-points) and 9 s (288 k-points) on 4 vCPUs (Intel Xeon).", "Our DFT code, r²SCAN single point with band energies, 2 runs (5 atoms, 75 k-points): 6 s (bands at 25 k-points) and 10 s (bands at 68 k-points) on 4 vCPUs (Intel Xeon).", "Our DFT code, r²SCAN+SOC single point with band energies (5 atoms, 75 k-points, with a search for the band edges over many further k-points): 5 s on 16 vCPUs (AMD EPYC)."]}}